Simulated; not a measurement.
{"formula": "Y4Ni3Ga", "space_group": "Pmm2", "property": "electric field gradients and quadrupole couplings", "method": {"name": "r²SCAN", "program": "our DFT code", "known_error": "In our tests on 74 crystals, 83 quadrupole couplings of various elements lay typically 10% from the measured ones, and within 25% four times in five, though small ones can be far off."}, "notes": ["The gradients are for atoms at rest. Vzz is the tensor's principal value of largest size. A coupling is the size of eQVzz/h, for the isotope's tabulated quadrupole moment Q (Stone, IAEA, INDC(NDS)-0833, 2021). A site's number counts its element's sites in the structure's order."], "caution": "Some of these results are doubtful; see the notes after them.", "structure": {"cell": {"a": 3.779, "b": 4.278, "c": 10.361}, "sites": [["Y", "1a", 0, 0, 0], ["Y", "1b", 0, 0.5, 0.2946], ["Y", "1c", 0.5, 0, 0.5067], ["Y", "1d", 0.5, 0.5, 0.7727], ["Ni", "1a", 0, 0, 0.7067], ["Ni", "1b", 0, 0.5, 0.5738], ["Ni", "1c", 0.5, 0, 0.213], ["Ga", "1d", 0.5, 0.5, 0.0744]], "relaxed_in": "r²SCAN", "starting_structure": "a calculated one from the Alexandria database"}, "values": {"sites": {"Y1": {"Vzz_1e21_V_per_m2": 1.95, "asymmetry": 0.46}, "Y2": {"Vzz_1e21_V_per_m2": -1.56, "asymmetry": 0.31}, "Y3": {"Vzz_1e21_V_per_m2": -2.51, "asymmetry": 0.14}, "Y4": {"Vzz_1e21_V_per_m2": -0.32, "asymmetry": 0.86}, "Ni1": {"Vzz_1e21_V_per_m2": -2.85, "asymmetry": 0.74, "isotope": "61Ni", "quadrupole_coupling_size_MHz": 11.2, "highest_NQR_line_MHz": 6.07}, "Ni2": {"Vzz_1e21_V_per_m2": -4.22, "asymmetry": 0.15, "isotope": "61Ni", "quadrupole_coupling_size_MHz": 16.5, "highest_NQR_line_MHz": 8.29}, "Ni3": {"Vzz_1e21_V_per_m2": 3.61, "asymmetry": 0.84, "isotope": "61Ni", "quadrupole_coupling_size_MHz": 14.1, "highest_NQR_line_MHz": 7.85}, "Ga": {"Vzz_1e21_V_per_m2": 6.51, "asymmetry": 0.2, "Vzz_axis": "along a", "isotope": "69Ga", "quadrupole_coupling_size_MHz": 26.9, "highest_NQR_line_MHz": 13.5}}}, "ground_state": {"method": "r²SCAN", "program": "our DFT code", "energy_above_hull_meV_per_atom": 28, "magnetic_order": "none"}, "notes_on_the_results": {"notes": ["By Löwdin's projections, Ga's p orbital along the axis of Vzz holds 0.79 electrons, and the two across it 0.96 each on average. These counts move charge from anions to cations, so they compare only between sites with like neighbours, and to about 0.03 electron. In our tests an imbalance of under 0.2 electron followed the gradient poorly.", "The gradient at Ni1, Ni2 and Ni3 is less sure than the known error says. In our repeats of gradients over 0.3 × 10²¹ V/m² that passed our other checks, our DFT code's and VASP's sizes differed by over a quarter at 17 of 48 sites of Ni and 12 of 44 of Ir, against 4% of all others.", "At Y1, Y2, Y3, Y4, Ni1, Ni2 and Ni3, a coarser mesh of k-points may change the gradient by up to a quarter, or by 0.04 × 10²¹ V/m² where it is small.", "Where the asymmetry is near 1, Vzz's sign and axis say little."]}, "run_times": {"this_property": ["Our DFT code, r²SCAN single point with electric field gradients, 2 runs (8 atoms): 34 s (1,120 k-points) and 57 s (2,464 k-points) on 16 vCPUs (AMD EPYC).", "Our DFT code, r²SCAN single point (8 atoms, 528 k-points): 76 s on 4 vCPUs (AMD EPYC).", "Together these used 29 vCPU-minutes."]}}